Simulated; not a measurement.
{"formula": "MnPaGe2O8", "space_group": "I-4m2", "property": "electric field gradients and quadrupole couplings", "method": {"name": "r²SCAN+U (U = 1.7 eV on Mn)", "program": "dft", "known_error": "In our tests on 74 crystals, none a known magnet or with a U, 83 quadrupole couplings lay typically 10% from the measured ones, but small ones can be far off, and in four salts with nearly degenerate d orbitals Fe's Mössbauer splittings were mostly 1.6 to 3 times too large."}, "notes": ["The gradients are for atoms at rest. Vzz is the tensor's principal value of largest size. A coupling is the size of eQVzz/h, for the isotope's tabulated quadrupole moment Q (Stone, IAEA, INDC(NDS)-0833, 2021). A site's number counts its element's sites in the structure's order.", "Spin–orbit coupling is left out, which can move the gradients at and beside Pa. In our tests it moved some heavy elements' by next to nothing, and Bi's in Bi₂Se₃ by over half.", "The gradients are those of the magnetic state, whose order, uneven filling of the orbitals or slight distortion can give a site a gradient or an asymmetry that the structure's symmetry forbids. Where it makes a site's atoms differ, the largest is given. An NQR line leaves out the hyperfine field of that order, which would split it.", "The remaining notes are on the crystal's structure and ground state.", "Few compounds of Pa have been made, so a missing competing phase is likelier than usual.", "r²SCAN+U can choose the wrong magnetic order, or give one to a crystal that really has none."], "caution": "The crystal's structure or ground state is in some doubt; see the notes after the results.", "structure": {"cell": {"a": 6.697, "c": 6.538}, "sites": [["Mn", "2a", 0, 0, 0], ["Pa", "2c", 0, 0.5, 0.25], ["Ge", "2b", 0, 0, 0.5], ["Ge", "2d", 0, 0.5, 0.75], ["O", "8i", 0.1895, 0, 0.6791], ["O", "8i", 0.3043, 0, 0.0658]], "relaxed_in": "r²SCAN+U (U = 1.7 eV on Mn)", "starting_structure": "a calculated one from the Alexandria database"}, "values": {"sites": {"Mn": {"Vzz_1e21_V_per_m2": -5.86, "asymmetry": 0.0, "Vzz_axis": "along c", "isotope": "55Mn", "quadrupole_coupling_size_MHz": 46.7, "highest_NQR_line_MHz": 14.0}, "Pa": {"Vzz_1e21_V_per_m2": null}, "Ge1": {"Vzz_1e21_V_per_m2": -7.17, "asymmetry": 0.0, "isotope": "73Ge", "quadrupole_coupling_size_MHz": 34.0, "highest_NQR_line_MHz": 5.67}, "Ge2": {"Vzz_1e21_V_per_m2": -4.63, "asymmetry": 0.0, "isotope": "73Ge", "quadrupole_coupling_size_MHz": 22.0, "highest_NQR_line_MHz": 3.66}, "O1": {"Vzz_1e21_V_per_m2": 8.54, "asymmetry": 0.2, "isotope": "17O", "quadrupole_coupling_size_MHz": 5.29, "highest_NQR_line_MHz": 1.57}, "O2": {"Vzz_1e21_V_per_m2": 11.7, "asymmetry": 0.5, "isotope": "17O", "quadrupole_coupling_size_MHz": 7.25, "highest_NQR_line_MHz": 2.08}}}, "ground_state": {"method": "r²SCAN+U", "program": "dft", "energy_above_hull_meV_per_atom": 160, "magnetic_order": "ferromagnetic", "kind_of_order_is_decided_in_this_method": false}, "notes_on_the_results": {"notes": ["In 10²¹ V/m², Vzz comes out as +40.0 (asymmetry 0.00) at Pa. That isn't given as a value, since the f shell may be partly filled, and this calculation can't be relied on for which of its orbitals are filled.", "By Löwdin's projections, Mn's d orbitals hold 4.93 electrons, and dxy + dx²−y² − (dxz + dyz)/2 − dz² is −0.39, with z along the axis of Vzz. These counts move charge from anions to cations, so they compare only between sites with like neighbours, and to about 0.03 electron. A positive imbalance makes Vzz more positive, but uneven p orbitals, which aren't counted, often outweigh it.", "At Ge1, Ge2, O1 and O2, a coarser mesh of k-points may change the gradient by up to a quarter, or by 0.04 × 10²¹ V/m² where it is small.", "The remaining notes are on the crystal's structure and ground state.", "The Mn ions lie on a symmetry axis and, by a rough count from the net moment, may have their d level partly filled, and no run started from a Jahn–Teller distortion that alternates from ion to ion. So r²SCAN+U could have missed a gap that needs such a distortion, or an order of the orbitals or charges.", "The electrons with a U may settle in several states, and this is the lowest that a search found in this cell.", "The crystal comes out as a metal with its U, which suits insulators: a U favours moments, and an order of charges or orbitals that would open a gap can be missed.", "Spin–orbit coupling takes the ground state's density of states at the Fermi level from 0.05 to 0.00 per eV per atom."]}, "run_times": {"this_property": ["r²SCAN+U single point with electric field gradients, 2 runs (12 atoms, spin-polarised): 15 s (9×9×9 k-mesh) and 36 s (11×11×11 k-mesh) on 16 vCPUs.", "r²SCAN+U single point (12 atoms, 1,024 k-points, spin-polarised): 28 s on 16 vCPUs (AMD EPYC).", "Together these used 21 vCPU-minutes."]}}